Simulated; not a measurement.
{"formula": "Sr2Pd3CuGa4", "space_group": "P-4m2", "property": "optical response and colour of a metal", "method": {"name": "r²SCAN", "program": "dft", "known_error": "In our tests on 21 metals, its reflectance near 633 nm missed the measured one by 4 percentage points in the median, but by 19 to 28 in copper, TiN and AuAl₂, and in an earlier test by 38 in VN."}, "notes": ["The spectrum is that of independent particles, without local fields or spin–orbit coupling. The free electrons' damping isn't calculated, but taken as 0.1 eV. The transitions between bands are smeared by 0.1 eV, and their lifetimes, which would smooth peaks and dips, are left out.", "A reflectance is a flat surface's at normal incidence, and the colour is that of its mirror reflection in daylight. They and ε are means over polarisations. The film is free-standing and has that mean ε, and the sunlight is AM1.5G. The sphere is far smaller than the wavelength, and a value for a range is a mean over photon energy.", "The lowest plasmon is taken as the first energy at which ε₁ rises through zero with an ε₂ under 2, or under 5 if that zero is sharp. The strongest peak of energy loss can lie far higher. Over 8 eV ε₁ often grazes zero, so the plasmon can be many eV wide, and another zero could have counted. Its energy hasn't been tested against measurement."], "values": {"unscreened_plasma_energy_of_free_electrons_eV": 5.15, "least_unscreened_plasma_energy_over_polarisations_eV": 4.03, "polarisation_of_plasmon_and_onset": "across c", "lowest_plasmon_eV": 11.72, "interband_onset_eV": null, "reflectance_percent": {"450 nm": 63, "550 nm": 70, "633 nm": 74, "650 nm": 74}, "permittivity_at_633_nm": {"ε1": -14, "ε2": 12}, "interband_ε2": {"0.5 eV": 82, "0.75 eV": 54, "1 eV": 36, "1.25 eV": 26, "1.5 eV": 22, "2 eV": 11, "3 eV": 4.5, "5 eV": 4.6}, "plasmonic_quality_−ε1/ε2_at_633_nm": 1.2, "colour_CIELAB": {"L*": 87, "a*": -1, "b*": 7, "C*": 8}, "sunlight_absorbed_by_an_opaque_piece_percent": 27, "daylight_through_a_10_nm_film_percent": 37, "width_of_hyperbolic_range_eV": 0.0, "absorption_of_a_small_sphere_in_water_um2_per_um3": {"400 to 700 nm": 33, "700 to 1350 nm": 3.7}, "mean_interband_ε2_from_800_to_2500_nm": 41}, "structure": {"cell": {"a": 4.428, "c": 10.064}, "sites": [["Sr", "2g", 0, 0.5, 0.2448], ["Pd", "1a", 0, 0, 0], ["Pd", "2g", 0, 0.5, 0.6294], ["Cu", "1b", 0.5, 0.5, 0], ["Ga", "1c", 0.5, 0.5, 0.5], ["Ga", "1d", 0, 0, 0.5], ["Ga", "2g", 0, 0.5, 0.8838]], "relaxed_in": "r²SCAN", "starting_structure": "a calculated one from the Alexandria database"}, "ground_state": {"method": "r²SCAN", "program": "dft", "energy_above_hull_meV_per_atom": 32, "magnetic_order": "none"}, "notes_on_the_results": {"notes": ["The free electrons' plasma energy is 5.15 eV (5.6 across c and 4.0 along c). The plasmon is given for light polarised across c, where the crystal conducts best. That polarisation's ε₁ first rises through zero at 5.74 eV, but with an ε₂ of 4.1 that is too damped to count as a plasmon. With such a loss a zero counts only if its width is under a fifth of its energy, and this one's width is more than that energy. The lowest zero that is sharp, or has little loss, is the plasmon at 11.72 eV.", "Up to 8 eV, the mean ε₂ of the transitions between bands has a local peak of 5.4 at 3.3 eV. For light polarised across c, the ε₂ of the transitions between bands is already over 1 at 0.3 eV, the lowest energy that is looked at, so no onset is given. A clear window, in which it stays under 1 just above the plasmon, is looked for only where the plasmon lies under 5 eV.", "Between 0.5 and 5 eV, a small sphere of it in water absorbs with its most prominent peak at 2.89 eV, where its cross-section for each volume is 72 μm² per μm³ and ε is −3.3 + 3.5i for the polarisation that absorbs most. The sphere's plasmon needs ε₁ near −3.5 and a small ε₂.", "From 7.10 eV to 7.79 eV, ε₁ is negative for one polarisation and positive for another, and that is the widest of several such stretches. But to count as hyperbolic it has to be larger in size than ε₂ in both, and no such range is 0.05 eV wide. Within that stretch it comes nearest at 7.29 eV, where ε is −0.25 + 3.8i across c and 0.21 + 3.1i along c."]}, "run_times": {"this_property": ["r²SCAN single point with independent-particle optics (10 atoms, 294 k-points, 147-point k-mesh for the optics, 160 bands, k·p interpolation between the k-points): 2.2 min on 4 vCPUs (AMD EPYC)."]}}